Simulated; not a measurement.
{"formula": "Ni3Ga", "space_group": "I4/mmm", "property": "orbital make-up of the electronic states", "method": {"name": "r²SCAN, with Löwdin's projections of the states", "program": "our DFT code", "known_error": "In our tests on 61 crystals, our DFT code and VASP agreed within 0.05 eV on a centre and 1 point on a share nine times in ten, but another choice of orbitals often changes a share by 10 to 60% of itself, and typically moves a centre by 0.1 eV, or by 0.3 for an early metal's d and 0.7 for a metal's p."}, "notes": ["Our DFT code projects the states on free atoms' orbitals, made orthogonal by Löwdin's method, and our own script averages over energy, so counts and shares are approximate.", "A shell's centre is the mean energy of the middle 80% of its filled states, over all its element's atoms, and its marks are the means around their 10% and 90% points. Its count includes its share of the bonds, so a formally empty shell has one too.", "Energies are from the Fermi level, and states are counted down to −12 eV, or −17 for Ga 4s and Ga 4p. A shell may have gaps between its marks, so its centre is a mean and needn't be a level. Weight in a distant band can pull a mark far out, and the centre too.", "Densities of states are of both spins, and are converged to about 5%, except beside narrow peaks and in dips. Those at the Fermi level are averaged over about 0.1 eV, so beside a steep edge they take in its tail.", "The rest of the states lies in shells that aren't named, such as most elements' outer s, or in no orbital, as between the atoms. Most metals' empty p shells aren't projected on, so their neighbours' counts and shares take in part of that weight."], "caution": "The crystal's structure or ground state is in some doubt; see the notes after the results.", "values": {"filled_shells": {"Ni 3d": {"electrons_per_atom": 8.9, "centre_eV": -1.98, "lower_mark_eV": -3.8, "upper_mark_eV": -0.6}, "Ga 4s": {"electrons_per_atom": 1.3, "centre_eV": -7.75, "lower_mark_eV": -9.8, "upper_mark_eV": -3.4}, "Ga 4p": {"electrons_per_atom": 2.6, "centre_eV": -4.26, "lower_mark_eV": -7.1, "upper_mark_eV": -1.6}}, "states_at_the_fermi_level_per_eV_per_atom": 1.34, "mean_states_per_eV_per_atom_in_ranges_from_the_fermi_level": {"−1.5 to 0 eV": 1.87, "−0.3 to 0 eV": 1.09, "0 to 0.3 eV": 0.77, "0 to 1.5 eV": 0.46}, "shares_at_the_fermi_level_percent": {"Ni 3d": 92, "Ga 4p": 4, "Ga 4s": 1, "the rest": 3}, "states_at_the_fermi_level_per_eV_per_atom_of_its_element": {"Ni 3d": 1.65, "Ga 4s": 0.041, "Ga 4p": 0.22}}, "structure": {"cell": {"a": 3.611, "c": 6.799}, "sites": [["Ni", "2a", 0, 0, 0], ["Ni", "4d", 0, 0.5, 0.25], ["Ga", "2b", 0, 0, 0.5]], "relaxed_in": "r²SCAN", "starting_structure": "a calculated one from the Alexandria database"}, "ground_state": {"method": "r²SCAN", "program": "our DFT code", "energy_above_hull_meV_per_atom": 31, "magnetic_order": "ferromagnetic", "kind_of_order_is_decided_in_this_method": false}, "notes_on_the_results": {"notes": ["Within 1.5 eV of the Fermi level the density of states, per eV and atom and averaged over about 0.1 eV, is highest (2.79) at −1.30 eV. Within 1.5 eV of the Fermi level it is lowest (0.31) at the upper end of that range.", "The remaining notes are on the crystal's structure and ground state.", "The crystal lies 31 meV per atom above another structure of this formula, one from the Materials Project in space group Pm-3m.", "The magnetic order is undecided, since the lowest states are too close to rank with confidence. DFT often gives a metal weak moments that the real one lacks, so this one's may not be real."]}, "run_times": {"this_property": ["Our DFT code, r²SCAN single point with density of states (4 atoms, 11×11×11 k-mesh, 21×21×21 k-mesh for the density of states, spin-polarised): 20 s on 16 vCPUs (AMD EPYC)."]}}